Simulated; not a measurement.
{"formula": "Bi5Fe2O12", "space_group": "C2/m", "property": "surface energy and work function", "of": {"face": "(1 0 0)", "termination": "Bi, with Bi at 0.12 Å and 2 O at 0.36 Å beneath it as cut"}, "method": {"name": "r²SCAN on a slab", "program": "dft", "known_error": "In our r²SCAN tests on four faces of Fe and Ni, work functions were 0.25 to 1.0 eV too low, and Fe's mean surface energy matched measurement; other magnets' are untested."}, "notes": ["The slab was started in the crystal's magnetic order, and no other was tried at the face.", "The surface stress is rough: in our test on one face of a metal, it went from 0.8 to 1.9 N/m with the mesh and the thickness.", "The moments are sizes, for each element's outermost atoms, however deep those lie. Each is within a sphere whose radius is about 0.4 of its atom's shortest bond, so a change in that bond at the face changes the value by that alone.", "The cut breaks 9.2 Bi–O (2.47 Å) bonds per nm², besides 9.2 Bi–O (2.72 Å) contacts, for the two new faces together.", "The slab's atoms weren't shaken in DFT, so any distortion that orders the orbitals at the face may have been missed. In our tests with a U on six faces whose ions have a choice of orbitals, shaking lowered two surface energies, by 12 and 23%.", "The slab is bare and stoichiometric. A learned potential (PET-OMat) chose its cut and starting positions, from which r²SCAN relaxed it. A reconstruction may have been missed, and no other thickness was tried.", "The values leave out spin–orbit coupling.", "The remaining notes are on the crystal's structure and ground state.", "Without a U, r²SCAN can turn an insulating oxide or halide with moments into a metal.", "r²SCAN can give a metal moments that are too large, or that the real one lacks, and can choose the wrong order."], "caution": "Some of these results are doubtful; see the notes after them.", "structure": {"cell": {"a": 12.41, "b": 6.103, "c": 7.129, "beta": 105.57}, "sites": [["Bi", "2a", 0, 0, 0], ["Bi", "4i", 0.3127, 0, 0.6608], ["Bi", "4i", 0.3232, 0, 0.1478], ["Fe", "4h", 0, 0.2343, 0.5], ["O", "4i", 0.0004, 0, 0.3096], ["O", "4i", 0.4989, 0, 0.6838], ["O", "8j", 0.1308, 0.2385, 0.0586], ["O", "8j", 0.1569, 0.2665, 0.5754]], "relaxed_in": "r²SCAN", "starting_structure": "a calculated one from the Alexandria database", "slab": {"atoms": 76, "thickness_A": 12.0, "surface_cell": {"a": 6.1, "b": 14.26, "gamma": 90.0}}}, "values": {"surface_energy_J_per_m2": 0.4, "work_function_eV": 4.36, "tensile_surface_stress_averaged_over_directions_N_per_m": 1.0, "outer_atoms_move_out_from_slab_middle_A": {"Bi": -0.21}, "moment_within_spheres_of_topmost_atoms_μB": {"Fe": 3.35}, "their_moment_within_spheres_in_the_crystal_μB": {"Fe": 3.42}}, "ground_state": {"method": "r²SCAN", "program": "dft", "energy_above_hull_meV_per_atom": 43, "magnetic_order": "antiferromagnetic"}, "notes_on_the_results": {"notes": ["The atoms of so soft a crystal can stay where the learned potential left them, with forces under the limit, so the outer atoms' moves are unsure.", "In r²SCAN+U (U = 2.5 eV on Fe) the crystal has a gap of 0.13 eV. Here it's relaxed and cut without the U, which our slabs keep only for closed shells, or for magnets with a clear gap. The slab's d or f electrons may still have settled in other orbitals than the crystal's, which isn't checked directly."]}, "run_times": {"this_property": ["The learned potential PET-OMat, first guess at the structure, which DFT may not use (38 atoms): 14 s on 4 vCPUs (AMD EPYC).", "The learned potential PET-OMat, screening and relaxations of candidate slabs, 4 runs: from 92 s (at most 96 atoms, 1 face) to 4.5 min (at most 148 atoms, 2 faces) on 16 vCPUs (AMD EPYC), summing to 12 min.", "r²SCAN relaxation in a fixed cell, 3 runs (spin-polarised, cell with vacuum): from 3.3 min (76 atoms, 18 k-points, 10 steps) to 13 min (76 atoms, 18 k-points, 11 steps) on 16 vCPUs (AMD EPYC), summing to 24 min.", "r²SCAN single point, 6 runs (spin-polarised): from 1.9 min (76 atoms, 36 k-points, cell with vacuum) to 6.3 min (114 atoms, 28 k-points, cell with vacuum) on 16 vCPUs (AMD EPYC), summing to 23 min.", "r²SCAN single point with band energies (114 atoms, 28 k-points, bands at 17 k-points, spin-polarised, cell with vacuum): 8.2 min on 16 vCPUs (AMD EPYC).", "Together these used 18 vCPU-hours.", "These runs were for 3 cuts of its faces together."]}}